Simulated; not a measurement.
{"formula": "YHfF7", "space_group": "P2_1", "property": "Raman spectrum", "method": {"name": "harmonic modes at Γ, from force constants, Born charges and Raman tensors by perturbation theory in r²SCAN, with Placzek's formula for a powder's areas at 532 nm and 300 K, off resonance", "program": "The DFT code, with our own scripts for the modes, their symmetries and their areas", "known_error": "In our tests on 40 insulators, half of 110 measured Raman lines were met within 1.4%, and nine in ten within 7%; the line of largest area was the one that is measured strongest in 8 of 10 crystals (whose spectra we took from memory), and no efficiency was set against a measured one."}, "notes": ["Strongest means of largest area. Widths aren't calculated, and a narrow line may stand taller.", "Only a few kinds of bond are examined in naming a mode's motion, so it may also stretch others.", "Polar modes are given at their transverse frequencies, with only the Raman area that is scattered within about 15 cm⁻¹ of those. Their longitudinal and oblique waves scatter at other frequencies, and are left out of the lines, the total and the shares.", "Stability away from Γ wasn't calculated.", "The values leave out spin–orbit coupling.", "The remaining notes are on the crystal's structure and ground state.", "The gap of a halide in r²SCAN is typically 25 to 35% too narrow, by our tests."], "caution": "Some of these results are doubtful; see the notes after them.", "structure": {"cell": {"a": 6.021, "b": 5.748, "c": 8.196, "beta": 103.04}, "sites": [["Y", "2a", 0.153, 0, 0.1872], ["Hf", "2a", 0.3154, 0.9922, 0.7256], ["F", "2a", 0.04, 0.2955, 0.0186], ["F", "2a", 0.0686, 0.2299, 0.7086], ["F", "2a", 0.0999, 0.7222, 0.7089], ["F", "2a", 0.2662, -0.0019, 0.4767], ["F", "2a", 0.3629, 0.9898, 0.9748], ["F", "2a", 0.4395, 0.2535, 0.2655], ["F", "2a", 0.4337, 0.729, 0.2546]], "relaxed_in": "r²SCAN", "starting_structure": "a calculated one from the Materials Project"}, "values": {"lines_allowed_by_symmetry": 51, "strongest_line_cm-1": 647, "strongest_line_percent_of_area": 23, "strongest_line_efficiency_1e-9_per_cm_per_sr": 9.5, "total_efficiency_1e-9_per_cm_per_sr": 40, "lines": [{"frequency_cm-1": 32, "symmetry": "A", "area_percent_of_strongest": null, "kinetic_energy_and_motion": "F 97%"}, {"frequency_cm-1": 34, "symmetry": "B", "area_percent_of_strongest": null, "kinetic_energy_and_motion": "F 94%"}, {"frequency_cm-1": 56, "symmetry": "A", "area_percent_of_strongest": 5, "kinetic_energy_and_motion": "Hf 50%, F 33%, Y 17%"}, {"frequency_cm-1": 58, "symmetry": "A", "area_percent_of_strongest": 37, "kinetic_energy_and_motion": "F 91%"}, {"frequency_cm-1": 71, "symmetry": "B", "area_percent_of_strongest": 1, "kinetic_energy_and_motion": "F 50%, Hf 43%"}, {"frequency_cm-1": 89, "symmetry": "B", "area_percent_of_strongest": "<1", "kinetic_energy_and_motion": "F 97%"}, {"frequency_cm-1": 106, "symmetry": "A", "area_percent_of_strongest": 4, "kinetic_energy_and_motion": "Hf 65%, F 27%"}, {"frequency_cm-1": 122, "symmetry": "A", "area_percent_of_strongest": 3, "kinetic_energy_and_motion": "F 88%"}, {"frequency_cm-1": 134, "symmetry": "B", "area_percent_of_strongest": 2, "kinetic_energy_and_motion": "F 86%"}, {"frequency_cm-1": 135, "symmetry": "A", "area_percent_of_strongest": 3, "kinetic_energy_and_motion": "F 88%"}, {"frequency_cm-1": 144, "symmetry": "B", "area_percent_of_strongest": 1, "kinetic_energy_and_motion": "F 70%, Hf 22%"}, {"frequency_cm-1": 145, "symmetry": "A", "area_percent_of_strongest": 4, "kinetic_energy_and_motion": "F 93%"}, {"frequency_cm-1": 152, "symmetry": "B", "area_percent_of_strongest": 3, "kinetic_energy_and_motion": "F 76%"}, {"frequency_cm-1": 159, "symmetry": "A", "area_percent_of_strongest": 2, "kinetic_energy_and_motion": "F 83%"}, {"frequency_cm-1": 160, "symmetry": "B", "area_percent_of_strongest": 1, "kinetic_energy_and_motion": "F 90%"}, {"frequency_cm-1": 171, "symmetry": "B", "area_percent_of_strongest": "<1", "kinetic_energy_and_motion": "F 79%"}, {"frequency_cm-1": 175, "symmetry": "A", "area_percent_of_strongest": 5, "kinetic_energy_and_motion": "F 84%"}, {"frequency_cm-1": 177, "symmetry": "A", "area_percent_of_strongest": 11, "kinetic_energy_and_motion": "F 55%, Y 39%"}, {"frequency_cm-1": 183, "symmetry": "A", "area_percent_of_strongest": 4, "kinetic_energy_and_motion": "F 65%, Y 32%"}, {"frequency_cm-1": 183, "symmetry": "B", "area_percent_of_strongest": 2, "kinetic_energy_and_motion": "F 45%, Y 41%"}, {"frequency_cm-1": 188, "symmetry": "A", "area_percent_of_strongest": 4, "kinetic_energy_and_motion": "F 91%"}, {"frequency_cm-1": 189, "symmetry": "B", "area_percent_of_strongest": 1, "kinetic_energy_and_motion": "F 83%, Y 16%"}, {"frequency_cm-1": 202, "symmetry": "A", "area_percent_of_strongest": 16, "kinetic_energy_and_motion": "F 79%, Y 18%"}, {"frequency_cm-1": 209, "symmetry": "B", "area_percent_of_strongest": 2, "kinetic_energy_and_motion": "F 74%, Y 25%"}, {"frequency_cm-1": 216, "symmetry": "B", "area_percent_of_strongest": 3, "kinetic_energy_and_motion": "F 90%"}, {"frequency_cm-1": 218, "symmetry": "A", "area_percent_of_strongest": 9, "kinetic_energy_and_motion": "F 46%, Y 31%, Hf 23%"}, {"frequency_cm-1": 219, "symmetry": "B", "area_percent_of_strongest": 3, "kinetic_energy_and_motion": "F 76%, Hf 16%"}, {"frequency_cm-1": 241, "symmetry": "A", "area_percent_of_strongest": 21, "kinetic_energy_and_motion": "F 93%"}, {"frequency_cm-1": 243, "symmetry": "B", "area_percent_of_strongest": 4, "kinetic_energy_and_motion": "F 48%, Y 35%, Hf 17%"}, {"frequency_cm-1": 260, "symmetry": "B", "area_percent_of_strongest": 3, "kinetic_energy_and_motion": "F 83%"}, {"frequency_cm-1": 266, "symmetry": "A", "area_percent_of_strongest": 19, "kinetic_energy_and_motion": "F 65%, Y 26%"}, {"frequency_cm-1": 266, "symmetry": "B", "area_percent_of_strongest": 10, "kinetic_energy_and_motion": "F 59%, Y 36%"}, {"frequency_cm-1": 282, "symmetry": "A", "area_percent_of_strongest": 41, "kinetic_energy_and_motion": "F 79%, Y 17%"}, {"frequency_cm-1": 285, "symmetry": "B", "area_percent_of_strongest": 30, "kinetic_energy_and_motion": "F 75%, Y 20%"}, {"frequency_cm-1": 293, "symmetry": "A", "area_percent_of_strongest": 4, "kinetic_energy_and_motion": "F 98%"}, {"frequency_cm-1": 308, "symmetry": "A", "area_percent_of_strongest": 6, "kinetic_energy_and_motion": "F 58%, Y 37%"}, {"frequency_cm-1": 319, "symmetry": "B", "area_percent_of_strongest": "<1", "kinetic_energy_and_motion": "F 100%"}, {"frequency_cm-1": 421, "symmetry": "A", "area_percent_of_strongest": 3, "kinetic_energy_and_motion": "F 92%"}, {"frequency_cm-1": 455, "symmetry": "B", "area_percent_of_strongest": "<1", "kinetic_energy_and_motion": "F 92%; stretches Hf–F"}, {"frequency_cm-1": 465, "symmetry": "A", "area_percent_of_strongest": 6, "kinetic_energy_and_motion": "F 90%; stretches Hf–F"}, {"frequency_cm-1": 467, "symmetry": "B", "area_percent_of_strongest": 5, "kinetic_energy_and_motion": "F 90%; stretches Hf–F"}, {"frequency_cm-1": 477, "symmetry": "A", "area_percent_of_strongest": 7, "kinetic_energy_and_motion": "F 88%; stretches Hf–F"}, {"frequency_cm-1": 477, "symmetry": "B", "area_percent_of_strongest": 3, "kinetic_energy_and_motion": "F 90%; stretches Hf–F"}, {"frequency_cm-1": 487, "symmetry": "B", "area_percent_of_strongest": 3, "kinetic_energy_and_motion": "F 89%; stretches Hf–F"}, {"frequency_cm-1": 487, "symmetry": "A", "area_percent_of_strongest": 13, "kinetic_energy_and_motion": "F 99%; stretches Hf–F"}, {"frequency_cm-1": 492, "symmetry": "A", "area_percent_of_strongest": 2, "kinetic_energy_and_motion": "F 86%; stretches Hf–F"}, {"frequency_cm-1": 499, "symmetry": "B", "area_percent_of_strongest": 17, "kinetic_energy_and_motion": "F 100%; stretches Hf–F"}, {"frequency_cm-1": 503, "symmetry": "A", "area_percent_of_strongest": 2, "kinetic_energy_and_motion": "F 99%; stretches Hf–F"}, {"frequency_cm-1": 595, "symmetry": "B", "area_percent_of_strongest": "<1", "kinetic_energy_and_motion": "F 99%; stretches Hf–F"}, {"frequency_cm-1": 628, "symmetry": "B", "area_percent_of_strongest": "<1", "kinetic_energy_and_motion": "F 100%; stretches Hf–F"}, {"frequency_cm-1": 647, "symmetry": "A", "area_percent_of_strongest": 100, "kinetic_energy_and_motion": "F 99%; stretches Hf–F"}], "optical_modes_by_where_symmetry_allows_them": {"Raman and infrared": "26A + 25B"}, "mean_electronic_permittivity": 2.19}, "ground_state": {"method": "r²SCAN", "program": "dft", "energy_above_hull_meV_per_atom": 14, "magnetic_order": "none"}, "notes_on_the_results": {"notes": ["Its lines under 50 cm⁻¹ aren't counted among the strongest, in the shares or in the efficiencies. They lie close to the laser's own line, and their areas go nearly as the inverse square of an unsure frequency. As calculated, and in percent of the strongest line above 50 cm⁻¹, those areas are 5 at 32 and under 1 at 34 cm⁻¹.", "In the vibration at 647 cm⁻¹, with the largest move of an atom taken as 0.1 Å, the first-order changes of length include +0.07 to +0.10 Å for Hf–F (2.00 to 2.01 Å long) and −0.10 to +0.01 Å for Y–F (2.17 to 2.37 Å long, and changing most at 2.24).", "For the three strongest lines above 50 cm⁻¹, the sites with at least 15% of the kinetic energy are: F6 (23%), F4 (20%) and F7 (16%) in the A line at 647 cm⁻¹; F4 (28%), Y (17%) and F2 (15%) in the A line at 282 cm⁻¹; F1 (65%) in the A line at 58 cm⁻¹. An element's sites are numbered in the structure's order."]}, "run_times": {"this_property": ["r²SCAN DFPT Γ-point phonons, permittivity and Born charges with their ground state (18 atoms, 36 k-points, further k-points of its own for the field's response): 5 s on one H100 GPU.", "r²SCAN DFPT Raman tensors and χ⁽²⁾ with their ground state (18 atoms, 18 k-points, 48-point k-mesh for the density and further k-points of its own for the field's response): 67 s on 16 vCPUs (AMD EPYC).", "Together these used 18 vCPU-minutes and 5 s of an H100."]}}